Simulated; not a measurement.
{"formula": "Sb2Po2S", "space_group": "R-3m", "property": "optical response and colour of a metal", "method": {"name": "r²SCAN+rVV10", "program": "dft", "known_error": "In our tests on 21 metals, its reflectance near 633 nm missed the measured one by 4 percentage points in the median, but by 19 to 28 in copper, TiN and AuAl₂, and in an earlier test by 38 in VN."}, "notes": ["The spectrum is that of independent particles, without local fields or spin–orbit coupling. The free electrons' damping isn't calculated, but taken as 0.1 eV. The transitions between bands are smeared by 0.1 eV, and their lifetimes, which would smooth peaks and dips, are left out.", "A reflectance is a flat surface's at normal incidence, and the colour is that of its mirror reflection in daylight. They and ε are means over polarisations. The film is free-standing and has that mean ε, and the sunlight is AM1.5G. The sphere is far smaller than the wavelength, and a value for a range is a mean over photon energy.", "Local fields would change ε most for light polarised perpendicular to its layers.", "The remaining notes are on the crystal's structure and ground state.", "Nearly all the compounds of Po from which the hull is built are copies of like elements' compounds, so a missing competing phase is likelier than usual."], "caution": "Some of these results are doubtful; see the notes after them.", "values": {"unscreened_plasma_energy_of_free_electrons_eV": null, "polarisation_of_plasmon_and_onset": "none, as they are those of the mean ε", "lowest_plasmon_eV": null, "interband_onset_eV": null, "reflectance_percent": {"450 nm": 70, "550 nm": 69, "633 nm": 66, "650 nm": 65}, "permittivity_at_633_nm": {"ε1": 14, "ε2": 48}, "interband_ε2": {"0.5 eV": 5.0, "0.75 eV": 9.2, "1 eV": 18, "1.25 eV": 30, "1.5 eV": 47, "2 eV": 49, "3 eV": 21, "5 eV": 2.6}, "colour_CIELAB": {"L*": 86, "a*": -2, "b*": -1, "C*": 2}, "sunlight_absorbed_by_an_opaque_piece_percent": 37, "daylight_through_a_10_nm_film_percent": 7, "width_of_hyperbolic_range_eV": 0.0, "absorption_of_a_small_sphere_in_water_um2_per_um3": {"400 to 700 nm": 7.0, "700 to 1350 nm": 1.5}, "mean_interband_ε2_from_800_to_2500_nm": 22}, "structure": {"cell": {"a": 4.23, "c": 30.106}, "sites": [["Sb", "6c", 0, 0, 0.3873], ["Po", "6c", 0, 0, 0.2189], ["S", "3a", 0, 0, 0]], "relaxed_in": "r²SCAN+rVV10", "starting_structure": "a guess, made by putting other elements into another crystal's structure, with its cell estimated from like compounds, by learned potentials and a fit to DFT's volumes"}, "ground_state": {"method": "r²SCAN+rVV10", "program": "dft", "energy_above_hull_meV_per_atom": 8, "magnetic_order": "none"}, "notes_on_the_results": {"notes": ["In this method it is a semimetal, whose few free carriers depend on how the Fermi level is smeared. Their plasma energy comes out about 0.2 eV, which is too rough to count as a value, and the plasmon gets none either.", "Up to 8 eV, the mean ε₂ of the transitions between bands has a local peak of 51 at 2.1 eV. It is already over 1 at 0.3 eV, the lowest energy that is looked at, so no onset is given.", "At 633 nm, depending on the polarisation, it reflects 68% across c and 61% along c, a contrast of 7 points.", "The absorption of a small sphere of it in water has no strong, clear peak between 0.5 and 5 eV, but rises to 191 μm² per μm³ by 5 eV. The sphere's plasmon needs ε₁ near −3.5 and a small ε₂.", "From 6.64 eV to 7.27 eV, ε₁ is negative for one polarisation and positive for another, and that is the widest of several such stretches. But to count as hyperbolic it has to be larger in size than ε₂ in both, and no such range is 0.05 eV wide. Within that stretch it comes nearest at 6.92 eV, where ε is −0.33 + 3.2i across c and 0.67 + 2.4i along c.", "The remaining notes are on the crystal's structure and ground state.", "The ground state's bands, in r²SCAN+rVV10, touch or overlap only slightly, and that functional can close a real gap."]}, "run_times": {"this_property": ["r²SCAN+rVV10 single point with independent-particle optics (5 atoms, 338 k-points, 43 empty bands, k·p interpolation between the k-points): 19 min on 16 vCPUs (Intel Xeon)."]}}